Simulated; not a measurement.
{"formula": "BaRuZn3", "space_group": "Imma", "property": "Mössbauer parameters", "of": {"nucleus": "99Ru"}, "method": {"name": "r²SCAN", "program": "dft", "known_error": "In our tests its isomer shifts missed 11 measured ones by 0.06 mm/s on average, of a range of 1.9."}, "notes": ["The parameters are for atoms at rest. Velocities are for the γ ray of 89.4 keV. The coupling is eQVzz, for the excited level's tabulated quadrupole moment Q of +231 mb (Stone, IAEA, INDC(NDS)-0833, 2021).", "The isomer shift is against Ru metal, from the density at the nucleus by a straight line that is fitted to the measured shifts of 11 sites. Four of those are complex ions, which we calculated in salts of our own choice. We haven't compared this nucleus's calculated couplings with measured ones."], "values": {"sites": {"Ru": {"isomer_shift_mm_per_s": -0.27, "quadrupole_coupling_mm_per_s": 0.31, "Vzz_1e21_V_per_m2": 4.03, "asymmetry": 0.02, "Vzz_axis": "at 57° to its shortest bond (to Zn)"}}}, "structure": {"cell": {"a": 6.67, "b": 9.507, "c": 7.004}, "sites": [["Ba", "4e", 0, 0.25, 0.4089], ["Ru", "4a", 0, 0, 0], ["Zn", "4e", 0, 0.25, 0.9135], ["Zn", "8g", 0.25, 0.5482, 0.25]], "relaxed_in": "r²SCAN", "starting_structure": "a guess, made by putting other elements into another crystal's structure, and relaxing or resizing it with learned potentials"}, "ground_state": {"method": "r²SCAN", "program": "dft", "energy_above_hull_meV_per_atom": 5, "magnetic_order": "none"}, "notes_on_the_results": {"notes": ["By Löwdin's projections, Ru's d orbitals hold 8.08 electrons, and dxy + dx²−y² − (dxz + dyz)/2 − dz² is −0.09, with z along the axis of Vzz. These counts move charge from anions to cations, so they compare only between sites with like neighbours, and to about 0.03 electron. A positive imbalance makes Vzz more positive, but uneven p orbitals, which aren't counted, often outweigh it."]}, "run_times": {"this_property": ["r²SCAN single point with electric field gradients, 2 runs (10 atoms): 20 s (10×10×10 k-mesh) and 31 s (12×12×12 k-mesh) on 16 vCPUs (AMD EPYC).", "r²SCAN single point (10 atoms, 400 k-points): 38 s on 4 vCPUs (AMD EPYC).", "Together these used 16 vCPU-minutes."]}}